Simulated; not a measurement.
{"formula": "YMgPdPt", "space_group": "F-43m", "property": "plasma frequency and Fermi velocity", "method": {"name": "r²SCAN", "program": "The DFT code and BoltzTraP2 26.3.1", "known_error": "In our tests on 28 metals, its plasma frequencies missed the measured ones by 13% in the median and were mostly too high, most of all in the magnets Fe and FeSn, at 1.7 and 2.6 times the measured."}, "notes": ["BoltzTraP2 interpolated the bands from 104 irreducible k-points. The sums over the Fermi surface are at 300 K, without spin–orbit coupling. The plasma frequency is Drude's, unscreened. All electrons are taken to have one mean free path λ, which isn't calculated. Correlations that make electrons heavier are left out."], "structure": {"cell": {"a": 6.695}, "sites": [["Y", "4a", 0, 0, 0], ["Mg", "4b", 0.5, 0.5, 0.5], ["Pd", "4c", 0.25, 0.25, 0.25], ["Pt", "4d", 0.75, 0.75, 0.75]], "relaxed_in": "r²SCAN", "starting_structure": "a calculated one from the Alexandria database"}, "values": {"plasma_frequency_eV": 6.13, "rms_fermi_velocity_1e5_m_per_s": 7.39, "resistivity_times_mean_free_path_1e-16_ohm_m2": 10.2}, "ground_state": {"method": "r²SCAN", "program": "dft", "energy_above_hull_meV_per_atom": 82, "magnetic_order": "none"}, "notes_on_the_results": {"notes": ["On their own k-mesh, these sums have 0.49 states per eV and atom at the Fermi level."]}, "run_times": {"this_property": ["r²SCAN single point with band energies, 3 runs (4 atoms, 9×9×9 k-mesh): from 11 s (bands at 45 k-points) to 24 s (bands at 320 k-points) on 4 vCPUs (Intel Xeon), summing to 51 s.", "BoltzTraP2, band interpolation and Boltzmann transport, 2 runs (4 atoms, 4 bands): 9 s (45 irreducible k-points) and 9 s (104 irreducible k-points) on 4 vCPUs (Intel Xeon).", "Together these used 4.6 vCPU-minutes."]}}